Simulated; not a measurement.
{"formula": "NaPtUS3", "space_group": "Cmcm", "property": "electric field gradients and quadrupole couplings", "method": {"name": "r²SCAN", "program": "dft", "known_error": "In our tests on 74 crystals, none a known magnet or with a U, 83 quadrupole couplings lay typically 10% from the measured ones, but small ones can be far off, and in four salts with nearly degenerate d orbitals Fe's Mössbauer splittings were mostly 1.6 to 3 times too large."}, "notes": ["The gradients are for atoms at rest. Vzz is the tensor's principal value of largest size. A coupling is the size of eQVzz/h, for the isotope's tabulated quadrupole moment Q (Stone, IAEA, INDC(NDS)-0833, 2021). A site's number counts its element's sites in the structure's order.", "Spin–orbit coupling is left out, which can move the gradients at and beside Pt and U. In our tests it moved some heavy elements' by next to nothing, and Bi's in Bi₂Se₃ by over half.", "The gradients are those of the magnetic state, whose order, uneven filling of the orbitals or slight distortion can give a site a gradient or an asymmetry that the structure's symmetry forbids. Where it makes a site's atoms differ, the largest is given. An NQR line leaves out the hyperfine field of that order, which would split it.", "The remaining notes are on the crystal's structure and ground state.", "A partly filled 5f shell has several states in r²SCAN, and a calculation can end in one that is up to 0.1 eV per atom above the lowest, with another gap and another ranking of the magnetic orders.", "The ground state's moments on uranium are the spins alone, without the orbital moments that spin–orbit coupling brings. The real moments on uranium, and their order, may be quite different, or they may vanish.", "r²SCAN puts the filled 5f levels of uranium too high and the empty ones too low, so the real gap may be much wider than r²SCAN's.", "The ground state's two gaps alone don't show whether spin–orbit coupling has inverted the bands.", "With spin–orbit coupling a gap in r²SCAN is usually too narrow, unless the bands are inverted, so it needn't be nearer the real one than the gap without.", "r²SCAN can choose the wrong magnetic order, or give one to a crystal that really has none."], "caution": "Some of these results are doubtful; see the notes after them.", "structure": {"cell": {"a": 3.989, "b": 12.796, "c": 10.216}, "sites": [["Na", "4c", 0, 0.2608, 0.25], ["Pt", "4c", 0, 0.5678, 0.25], ["U", "4a", 0, 0, 0], ["S", "4c", 0, 0.9404, 0.25], ["S", "8f", 0, 0.3638, 0.5403]], "relaxed_in": "r²SCAN", "starting_structure": "a calculated one from the Alexandria database"}, "values": {"sites": {"Na": {"Vzz_1e21_V_per_m2": 0.58, "asymmetry": 0.6, "Vzz_axis": "along c", "isotope": "23Na", "quadrupole_coupling_size_MHz": 1.46, "highest_NQR_line_MHz": 0.775}, "Pt": {"Vzz_1e21_V_per_m2": null}, "U": {"Vzz_1e21_V_per_m2": null}, "S1": {"Vzz_1e21_V_per_m2": -5.64, "asymmetry": 0.93, "isotope": "33S", "quadrupole_coupling_size_MHz": 9.46, "highest_NQR_line_MHz": 5.37}, "S2": {"Vzz_1e21_V_per_m2": 6.77, "asymmetry": 0.09, "isotope": "33S", "quadrupole_coupling_size_MHz": 11.4, "highest_NQR_line_MHz": 5.68}}}, "ground_state": {"method": "r²SCAN", "program": "dft", "energy_above_hull_meV_per_atom": 120, "magnetic_order": "antiferromagnetic"}, "notes_on_the_results": {"notes": ["In 10²¹ V/m², Vzz comes out as −16.0 (asymmetry 0.16) at Pt. That isn't given as a value, since it's what is left of large parts that cancel, on which our codes have disagreed.", "In 10²¹ V/m², Vzz comes out as +20.5 (asymmetry 0.02) at U. That isn't given as a value, since the f shell may be partly filled, and this calculation can't be relied on for which of its orbitals are filled.", "Where the asymmetry is near 1, Vzz's sign and axis say little."]}, "run_times": {"this_property": ["r²SCAN single point with electric field gradients (24 atoms, 240 k-points, spin-polarised): 9.9 min on 32 vCPUs (Intel Xeon)."]}}